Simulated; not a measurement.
{"formula": "Ba8PtN2", "space_group": "C2/m", "property": "magnetic moments under pressure", "method": {"name": "r²SCAN+rVV10, from cells of slightly less and more volume with the shape and atoms relaxed, at 0 K", "program": "dft", "known_error": "In our tests of r²SCAN on three strongly magnetic metals, the net moment's fall with pressure was within 12% of the measured one in two of them, but three times too small in YFe₂, and in 29 crystals whose d ln m/d ln V was 1 or more, another meta-GGA found no magnetic order in half, and typically differed by a factor of two in the rest."}, "notes": ["Its molecules, chains or layers are only weakly bound to one another, so the modulus, and any slope per GPa, is rough.", "The values leave out spin–orbit coupling.", "The remaining notes are on the crystal's structure and ground state.", "r²SCAN+rVV10 can give a metal moments that are too large, or that the real one lacks, and can choose the wrong order."], "caution": "The crystal's structure or ground state is in some doubt; see the notes after the results.", "values": {"log_moment_slope_with_log_volume": -0.76, "hydrostatic_bulk_modulus_GPa": 7.4}, "structure": {"cell": {"a": 14.358, "b": 10.543, "c": 7.283, "beta": 89.65}, "sites": [["Ba", "4i", 0.1721, 0, 0.2885], ["Ba", "4i", 0.3608, 0, 0.7278], ["Ba", "8j", 0.1131, 0.1867, 0.7613], ["Pt", "2a", 0, 0, 0], ["N", "4i", 0.199, 0, 0.6275]], "relaxed_in": "r²SCAN+rVV10", "starting_structure": "a calculated one from the Alexandria database"}, "ground_state": {"method": "r²SCAN+rVV10", "program": "dft", "energy_above_hull_meV_per_atom": 60, "magnetic_order": "ferromagnetic", "kind_of_order_is_decided_in_this_method": false}, "notes_on_the_results": {"notes": ["With 2% less and more volume (steps of 0.02 in ln V), and the shape and atoms relaxed, in the same magnetic order, the pressure changes by +0.15 and −0.14 GPa, which is a bulk modulus of 7.4 GPa. Each 1% of volume changes a by 0.13%, b by 0.62% and c by 0.26%, and the angles too.", "The integral of the spin density's size, which is 0.23 μB per atom, changes by +1.51% when squeezed and by −1.53% when stretched, so d ln m/d ln V is −0.76. The net moment changes by +0.083 and −0.096 μB per formula unit.", "The remaining notes are on the crystal's structure and ground state.", "The magnetic order is undecided, since no order with opposed spins was tried."]}, "run_times": {"this_property": ["r²SCAN+rVV10 relaxation in a fixed cell, 9 runs (11 atoms, 180 k-points, spin-polarised): from 50 s (1 step) to 3.0 min (4 steps) on 16 vCPUs, summing to 15 min."]}}